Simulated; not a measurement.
{"material": "amorphous SiO₂/largely crystalline HfO₂ with an oxide layer of 75% Al and 25% Li", "family": "dipole layers between amorphous silica and largely crystalline hafnia", "design": {"dopant": "Al", "codopant": "Li", "share": 25}, "added_cations_1e14_per_cm2": {"Al": 5.44, "Li": 1.81}, "method": "Learned potentials made this structure. NEP89 quenched the two films, and PET-MAD relaxed them, and then, with every mass set to 25 u, melted the middle of the stack at 5000 K, held it at 3200 K for 4.5 ps, cooled it to 1400 K in 9 ps and then to 100 K, and relaxed it. r²SCAN at 500 eV (PAW, Γ point, dipole correction) then relaxed it for up to 12 steps, towards 0.12 eV/Å. Atoms tagged 0 stayed where the potentials put them, and those tagged 2 moved as one body. The undoped stacks' and crystalline oxides' values were calculated beforehand in the DFT code, with the same PAW files. A threshold shift is the vacuum step of a blank, which is the same stack with a layer of HfO₂, less this stack's.", "check_against_measurements": "This method missed its check: for six elements, differences between mean shifts were 0.32 V off, where 0.25 was allowed and predicting no change gives 0.44. That supports a large change's direction, and not its size. The other quantities are unchecked. Measured with Al alone, in other stacks: +40 mV for each 10¹⁴/cm² (Suarez-Segovia et al., IEEE Electron Device Letters), and +0.12 V for 0.56 nm of its oxide (Zheng et al., IEEE Transactions on Electron Devices, 2022). No measured shift was compared for Li.", "limits": "There is no silicon channel, gate metal or fixed charge, and the layer was put at the interface by hand. The potentials have no explicit long-range electrostatics. PET-MAD's energies favour large dipoles more than r²SCAN's do, so it probably exaggerates differences between layers. The slab's free faces can set its gap. The melt's height is fixed by an assumed volume for each oxide, which the added thickness mostly repeats.", "note": "This is one small glass. Its step scatters from glass to glass by 0.6 to 1.2 V, depending on the layer, so only the mean of many is a prediction. A state's shares are as the DFT code divides it among the atoms, and another division would give other shares.", "zero_of_the_shifts": "The blank only adds HfO₂ to HfO₂, which should shift nothing, yet its vacuum step lies 0.26 ± 0.05 V from that of the stack with no layer, for an unknown cause. So the zero of these shifts is unsure by about that much, and those from the blank were mostly more negative than the measured ones.", "threshold_shift_of_all_cells_V": {"mean": -0.305, "standard_error": 0.081, "cells": 128, "mean_from_the_stack_with_no_layer": -0.041}, "r2SCAN": {"vacuum_step_hafnia_less_silica_eV": -0.991, "slab_gap_eV": 4.124, "highest_filled_state_shares": {"O": 0.94, "Si": 0.0, "Hf": 0.05, "Li": 0.01, "Al": 0.0}, "lowest_empty_state_shares": {"O": 0.47, "Si": 0.0, "Hf": 0.52, "Li": 0.0, "Al": 0.0}, "threshold_shift_V": -0.654, "largest_force_left_eV_per_angstrom": 0.078, "dopants": {"Al": {"effective_coordination_number": 3.9, "oxygen_bond_angstrom": 1.781, "share_of_its_oxygens_on_Si": 0.33, "share_of_its_oxygens_on_Hf": 0.72}, "Li": {"effective_coordination_number": 3.28, "oxygen_bond_angstrom": 1.922, "share_of_its_oxygens_on_Si": 0.57, "share_of_its_oxygens_on_Hf": 0.57}}, "Si_O_Si_bridges": 44, "oxygens_on_one_Si": 8, "O_O_bonds": 0}, "structure_from_the_learned_potentials": {"cell_angstrom": [10.5, 10.5, 28.0], "elements": "O O O O O O Si Si Si O O O Si O Si Si Si Si O O O O O Si O O O Si O O Si O O O Si O O O Si O O Si O O O O O Si Si O Si O O O O O Si O O Si O Si O Si Si Si O O Si O O O O Hf Hf O Hf Hf O O Hf O O O Hf O O O O O O O Hf O Hf O O O O O Hf Hf O O O Hf Hf Hf O Hf O Hf O O O Hf O Hf O O O O O Hf O O O O O Hf O O Hf O Hf O O O Hf O O Hf Hf O Li Al O Al O O O Al O O Al O O O O Al Li Al", "tags": "110011000000110100011000011101011011011011000001000010111000010101010111122221121222212121222121212221222112111121121212212111122212111111112212111111111111111111", "positions_angstrom": [[10.02, 5.365, 12.703], [3.238, 5.724, 10.906], [2.245, 6.961, 5.984], [9.739, 0.756, 5.197], [0.924, 1.236, 11.146], [6.664, 10.093, 10.436], [4.377, 3.445, 6.765], [8.325, 4.834, 6.546], [2.793, 5.748, 6.912], [3.972, 4.904, 6.133], [1.731, 2.239, 8.835], [9.006, 8.667, 5.525], [5.67, 1.067, 13.969], [7.987, 7.423, 17.009], [6.05, 4.673, 8.773], [6.392, 9.675, 11.98], [5.438, 9.182, 6.601], [8.047, 7.608, 6.322], [8.058, 1.578, 6.968], [3.214, 2.629, 10.973], [3.921, 8.082, 10.195], [2.16, 9.079, 7.734], [0.265, 2.458, 6.774], [9.608, 6.411, 8.556], [4.755, 3.789, 8.325], [7.133, 4.102, 9.769], [2.46, 6.125, 13.547], [0.85, 10.119, 11.334], [3.973, 8.956, 5.926], [0.687, 0.808, 14.829], [6.451, 1.424, 6.846], [5.947, 2.879, 11.565], [4.021, 4.181, 12.904], [10.213, 9.863, 7.404], [10.001, 4.663, 11.224], [0.845, 3.859, 10.795], [1.187, 9.284, 5.327], [5.494, 6.02, 9.487], [4.39, 2.869, 12.038], [9.506, 5.06, 7.658], [9.632, 5.828, 10.098], [3.624, 5.739, 12.518], [5.422, 9.258, 8.244], [1.712, 4.614, 7.384], [3.032, 2.526, 6.651], [6.487, 8.022, 6.195], [5.645, 2.652, 6.134], [3.974, 6.556, 9.711], [9.346, 2.083, 6.108], [3.34, 6.514, 8.225], [2.411, 8.58, 6.198], [6.914, 4.845, 7.392], [4.818, 9.435, 12.26], [8.411, 7.38, 7.931], [0.476, 9.47, 9.881], [6.801, 0.421, 12.974], [1.67, 2.498, 10.445], [0.404, 7.352, 8.328], [8.251, 6.157, 5.608], [1.647, 2.975, 7.406], [6.047, 0.08, 6.042], [3.748, 9.419, 11.039], [5.942, 1.275, 8.378], [7.232, 3.88, 11.351], [10.173, 9.781, 5.783], [5.573, 10.485, 9.268], [8.738, 3.546, 5.624], [4.164, 0.155, 10.057], [0.667, 8.96, 8.348], [8.826, 3.488, 11.408], [2.335, 9.6, 11.712], [4.389, 1.705, 13.18], [4.117, 9.588, 17.018], [2.053, 4.532, 21.27], [9.05, 4.525, 21.277], [0.301, 0.39, 20.979], [0.306, 7.115, 22.372], [4.02, 8.409, 18.633], [5.58, 9.718, 19.196], [7.304, 5.641, 20.992], [3.7, 4.057, 17.597], [7.304, 0.392, 20.986], [5.556, 5.971, 22.803], [0.286, 3.112, 20.788], [3.802, 1.862, 22.372], [9.06, 4.28, 19.087], [2.051, 0.722, 22.789], [6.322, 2.066, 15.034], [5.55, 3.16, 22.756], [1.89, 10.201, 19.152], [2.061, 8.415, 22.735], [3.82, 8.364, 20.783], [0.298, 1.863, 22.371], [8.84, 1.642, 16.228], [3.811, 7.117, 22.371], [10.337, 6.748, 18.287], [9.057, 8.412, 22.749], [3.649, 1.821, 18.387], [2.057, 5.975, 22.795], [2.045, 3.162, 22.738], [5.557, 9.777, 21.267], [7.281, 8.749, 18.514], [9.053, 0.717, 22.796], [3.806, 0.392, 20.977], [5.561, 8.413, 22.746], [4.991, 1.066, 16.965], [6.288, 6.272, 16.459], [5.556, 4.526, 21.279], [4.927, 6.639, 12.663], [0.472, 8.591, 18.538], [2.124, 5.176, 16.819], [7.164, 3.587, 18.662], [5.548, 0.717, 22.794], [1.441, 3.615, 14.488], [2.269, 7.68, 18.346], [7.3, 1.863, 22.379], [5.643, 7.306, 18.106], [9.052, 9.776, 21.27], [10.43, 9.548, 16.801], [9.059, 5.97, 22.8], [3.81, 3.113, 20.79], [9.082, 9.421, 19.154], [3.808, 5.639, 20.987], [0.697, 9.355, 14.67], [4.654, 5.294, 16.415], [5.413, 4.412, 19.014], [4.004, 2.648, 16.179], [9.044, 3.16, 22.754], [7.298, 3.11, 20.794], [2.055, 9.781, 21.263], [8.754, 3.505, 14.463], [0.303, 5.638, 20.986], [0.128, 2.558, 15.55], [7.26, 4.359, 16.725], [1.845, 1.793, 19.05], [7.252, 10.055, 17.066], [2.557, 8.826, 14.83], [2.06, 4.082, 19.116], [1.274, 5.528, 15.035], [0.036, 7.218, 15.055], [0.3, 8.362, 20.786], [7.309, 7.117, 22.378], [0.322, 4.9, 18.134], [7.31, 8.361, 20.788], [8.696, 9.561, 13.106], [8.54, 5.0, 13.589], [5.53, 7.698, 15.069], [6.342, 7.139, 13.477], [8.865, 9.272, 14.903], [6.521, 1.98, 17.831], [7.194, 8.396, 12.539], [8.876, 7.581, 15.489], [10.226, 4.585, 16.277], [7.752, 6.416, 14.541], [8.827, 10.371, 16.351], [0.005, 9.63, 12.626], [7.156, 5.056, 12.469], [4.994, 0.01, 14.978], [0.874, 2.313, 17.47], [4.212, 8.952, 15.324], [3.266, 3.031, 14.486], [7.673, 2.906, 15.712]]}, "structure_after_r2SCAN": {"cell_angstrom": [10.5, 10.5, 28.0], "elements": "O O O O O O Si Si Si O O O Si O Si Si Si Si O O O O O Si O O O Si O O Si O O O Si O O O Si O O Si O O O O O Si Si O Si O O O O O Si O O Si O Si O Si Si Si O O Si O O O O Hf Hf O Hf Hf O O Hf O O O Hf O O O O O O O Hf O Hf O O O O O Hf Hf O O O Hf Hf Hf O Hf O Hf O O O Hf O Hf O O O O O Hf O O O O O Hf O O Hf O Hf O O O Hf O O Hf Hf O Li Al O Al O O O Al O O Al O O O O Al Li Al", "tags": "110011000000110100011000011101011011011011000001000010111000010101010111122221121222212121222121212221222112111121121212212111122212111111112212111111111111111111", "positions_angstrom": [[10.067, 5.331, 12.657], [3.321, 5.671, 10.863], [2.245, 6.961, 5.984], [9.739, 0.756, 5.197], [0.965, 1.265, 11.145], [6.706, 10.074, 10.387], [4.377, 3.445, 6.765], [8.325, 4.834, 6.546], [2.793, 5.748, 6.912], [3.972, 4.904, 6.133], [1.731, 2.239, 8.835], [9.006, 8.667, 5.525], [5.733, 1.066, 13.886], [8.079, 7.447, 16.897], [6.05, 4.673, 8.773], [6.447, 9.646, 11.926], [5.438, 9.182, 6.601], [8.047, 7.608, 6.322], [8.058, 1.578, 6.968], [3.266, 2.627, 10.923], [3.9, 8.076, 10.186], [2.16, 9.079, 7.734], [0.265, 2.458, 6.774], [9.608, 6.411, 8.556], [4.755, 3.789, 8.325], [7.135, 4.09, 9.752], [2.596, 6.145, 13.46], [0.888, 10.149, 11.31], [3.973, 8.956, 5.926], [0.756, 0.852, 14.716], [6.451, 1.424, 6.846], [6.019, 2.791, 11.513], [4.132, 4.143, 12.849], [10.213, 9.863, 7.404], [10.044, 4.643, 11.178], [0.915, 3.889, 10.76], [1.187, 9.284, 5.327], [5.532, 6.053, 9.442], [4.458, 2.824, 11.978], [9.506, 5.06, 7.658], [9.641, 5.825, 10.087], [3.752, 5.702, 12.456], [5.422, 9.258, 8.244], [1.712, 4.614, 7.384], [3.032, 2.526, 6.651], [6.487, 8.022, 6.195], [5.645, 2.652, 6.134], [4.006, 6.558, 9.689], [9.346, 2.083, 6.108], [3.34, 6.514, 8.225], [2.411, 8.58, 6.198], [6.914, 4.845, 7.392], [4.88, 9.379, 12.233], [8.411, 7.38, 7.931], [0.502, 9.497, 9.866], [6.858, 0.4, 12.9], [1.714, 2.514, 10.434], [0.404, 7.352, 8.328], [8.251, 6.157, 5.608], [1.647, 2.975, 7.406], [6.047, 0.08, 6.042], [3.777, 9.409, 11.04], [5.942, 1.275, 8.378], [7.303, 3.801, 11.312], [10.173, 9.781, 5.783], [5.591, 10.483, 9.26], [8.738, 3.546, 5.624], [4.2, 0.152, 10.072], [0.667, 8.96, 8.348], [8.902, 3.432, 11.299], [2.369, 9.633, 11.707], [4.423, 1.64, 13.092], [4.16, 9.579, 16.904], [2.162, 4.594, 21.112], [9.159, 4.588, 21.118], [0.41, 0.452, 20.82], [0.416, 7.177, 22.213], [4.122, 8.409, 18.513], [5.666, 9.77, 19.034], [7.413, 5.703, 20.833], [3.786, 4.065, 17.47], [7.413, 0.454, 20.827], [5.665, 6.034, 22.644], [0.395, 3.174, 20.629], [3.912, 1.924, 22.213], [9.16, 4.317, 18.932], [2.16, 0.784, 22.63], [6.386, 2.124, 14.873], [5.659, 3.222, 22.597], [1.95, 10.254, 19.001], [2.17, 8.477, 22.576], [3.929, 8.426, 20.624], [0.407, 1.926, 22.212], [8.909, 1.656, 16.149], [3.92, 7.179, 22.212], [10.431, 6.79, 18.108], [9.166, 8.475, 22.59], [3.648, 1.848, 18.262], [2.166, 6.038, 22.636], [2.154, 3.224, 22.579], [5.666, 9.839, 21.108], [7.379, 8.778, 18.379], [9.162, 0.779, 22.638], [3.915, 0.454, 20.818], [5.67, 8.476, 22.588], [5.028, 1.052, 16.906], [6.373, 6.277, 16.364], [5.665, 4.588, 21.12], [5.072, 6.58, 12.557], [0.576, 8.624, 18.403], [2.213, 5.179, 16.663], [7.263, 3.596, 18.526], [5.657, 0.779, 22.636], [1.506, 3.642, 14.343], [2.371, 7.698, 18.25], [7.41, 1.925, 22.22], [5.744, 7.318, 18.003], [9.161, 9.838, 21.111], [10.532, 9.578, 16.667], [9.168, 6.032, 22.642], [3.92, 3.175, 20.631], [9.186, 9.48, 18.998], [3.917, 5.701, 20.828], [0.774, 9.393, 14.581], [4.744, 5.301, 16.29], [5.533, 4.455, 18.864], [4.086, 2.649, 16.063], [9.153, 3.222, 22.596], [7.408, 3.172, 20.635], [2.164, 9.843, 21.104], [8.832, 3.463, 14.361], [0.412, 5.7, 20.827], [0.162, 2.604, 15.384], [7.355, 4.371, 16.592], [1.832, 1.853, 18.912], [7.325, 10.078, 16.94], [2.634, 8.863, 14.715], [2.142, 4.122, 18.965], [1.352, 5.555, 14.896], [0.124, 7.261, 14.923], [0.41, 8.425, 20.627], [7.418, 7.179, 22.219], [0.402, 4.936, 17.957], [7.419, 8.424, 20.63], [8.735, 9.614, 13.044], [8.598, 4.988, 13.554], [5.598, 7.71, 14.973], [6.423, 7.159, 13.42], [8.928, 9.293, 14.816], [6.57, 2.009, 17.695], [7.281, 8.386, 12.462], [8.969, 7.6, 15.384], [10.279, 4.667, 16.103], [7.832, 6.428, 14.448], [8.909, 10.389, 16.252], [0.022, 9.648, 12.57], [7.229, 4.953, 12.44], [5.094, 0.015, 14.915], [0.88, 2.411, 17.337], [4.284, 8.968, 15.215], [3.305, 2.999, 14.394], [7.731, 2.891, 15.615]]}, "run_times": ["melt and quench of 2 cells with the learned potential PET-MAD, 64 runs (162 atoms): 2,732 to 5,122 s each on 4 vCPUs (AMD EPYC, Intel Xeon).", "r²SCAN relaxation, 128 runs (162 atoms): 128 to 1,038 s each on 16 vCPUs (AMD EPYC, Intel Xeon).", "HSE06 single point, 4 runs (162 atoms): 562 to 957 s each on 16 vCPUs (AMD EPYC, Intel Xeon)."]}